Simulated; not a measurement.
{"formula": "Ca4SnSe5", "space_group": "C2/m", "property": "Seebeck coefficient against doping and temperature", "of": {"carriers": "electrons"}, "method": {"name": "Boltzmann equation at a constant relaxation time, on HSE06's bands with spin–orbit coupling, as our own script fitted them to its levels and r²SCAN's", "program": "The DFT code and BoltzTraP2 26.3.1", "known_error": "In our only tests with gaps over 1 eV in r²SCAN, on three oxides and TiCoSb, whose gaps reach 2.2 eV, it fell short of all 14 measured coefficients, typically by a third. Our checks add no k-points between the lines that a note describes, so a value can occasionally be off by several times what they show, above all where many bands cross near an edge, as in a supercell."}, "notes": ["Each mass is that of one parabolic band with as many electrons and the same conductivity or Seebeck coefficient.", "The values without an axis are for grains of all orientations side by side. In so low a symmetry the axes are the conductivity's principal ones, which are found anew at each doping and temperature.", "While one sign of carrier conducts, the coefficient depends on how the relaxation time changes with energy, and not on its length. The second set of values has scattering in proportion to the density of states, which in doped crystals missed measurements by more, nearly always falling short, and sometimes had the wrong sign.", "Doping only moves the Fermi level in the static crystal's bands, which is crude at 10²¹ per cm³. Phonon drag and polarons are left out, and whether the crystal can be so doped or so heated isn't calculated.", "The remaining notes are on the crystal's structure and ground state.", "The gap in r²SCAN+rVV10 is typically 20 to 30% too narrow, by our tests."], "caution": "Some of these results are doubtful; see the notes after them.", "values": {"net_doping_per_cm3": [1e+18, 1e+19, 1e+20, 1e+21], "seebeck_coefficient_microvolt_per_K": {"300 K": [-490, -297, -125, -40], "600 K": [-588, -390, -202, -77], "900 K": [-648, -450, -258, -107]}, "seebeck_coefficient_with_scattering_by_density_of_states_microvolt_per_K": {"300 K": [-414, -228, -88, 13], "600 K": [-524, -329, -150, -13], "900 K": [-579, -382, -192, -37]}, "seebeck_coefficient_by_axis_microvolt_per_K": {"best conducting": {"300 K": [-480, -287, -122, -52], "600 K": [-584, -388, -202, -93], "900 K": [-653, -456, -266, -122]}, "second": {"300 K": [-485, -292, -124, -34], "600 K": [-584, -387, -200, -69], "900 K": [-643, -445, -254, -99]}, "third": {"300 K": [-515, -317, -132, -30], "600 K": [-596, -398, -204, -62], "900 K": [-645, -447, -252, -91]}}, "conductivity_over_relaxation_time_1e18_per_ohm_m_s": {"300 K": [0.067, 0.67, 6.6, 57], "600 K": [0.065, 0.65, 6.4, 55], "900 K": [0.062, 0.62, 6.1, 52]}, "conductivity_over_relaxation_time_by_axis_1e18_per_ohm_m_s": {"best conducting": {"300 K": [0.082, 0.8, 7.5, 67], "600 K": [0.075, 0.75, 7.3, 67], "900 K": [0.071, 0.71, 7.0, 66]}, "second": {"300 K": [0.069, 0.68, 6.6, 55], "600 K": [0.065, 0.65, 6.3, 52], "900 K": [0.06, 0.6, 5.9, 49]}, "third": {"300 K": [0.051, 0.53, 5.8, 48], "600 K": [0.056, 0.57, 5.7, 46], "900 K": [0.054, 0.54, 5.4, 42]}}, "fermi_level_above_the_conduction_band_bottom_eV": {"300 K": [-0.07, -0.01, 0.08, 0.33], "600 K": [-0.21, -0.09, 0.05, 0.31], "900 K": [-0.38, -0.19, 0.0, 0.29]}, "conductivity_mass_in_electron_masses": {"300 K": [0.42, 0.42, 0.42, 0.5], "600 K": [0.43, 0.43, 0.44, 0.51], "900 K": [0.45, 0.46, 0.46, 0.54]}, "seebeck_mass_in_electron_masses": {"300 K": [0.98, 0.99, 1.0, 1.3], "600 K": [1.0, 1.0, 1.1, 1.3], "900 K": [1.1, 1.1, 1.1, 1.3]}, "highest_power_factor_over_relaxation_time_1e10_W_per_m_K2_s": {"300 K": 10, "600 K": 33, "900 K": 60}, "doping_at_that_power_factor_per_cm3": {"300 K": 9e+19, "600 K": 1e+21, "900 K": 8e+20}, "seebeck_coefficient_at_that_power_factor_microvolt_per_K": {"300 K": -130, "600 K": -77, "900 K": -118}, "with_a_coefficient_of_at_least_100_microvolt_per_K": {"highest_power_factor_over_relaxation_time_1e10_W_per_m_K2_s": {"600 K": 31}, "doping_at_that_power_factor_per_cm3": {"600 K": 5e+20}, "seebeck_coefficient_at_that_power_factor_microvolt_per_K": {"600 K": -101}}, "gap_of_these_bands_eV": 2.48}, "structure": {"cell": {"a": 13.953, "b": 4.191, "c": 10.306, "beta": 119.58}, "sites": [["Ca", "4i", 0.202, 0, 0.798], ["Ca", "4i", 0.4024, 0, 0.6022], ["Sn", "2a", 0, 0, 0], ["Se", "2c", 0, 0, 0.5], ["Se", "4i", 0.2011, 0, 0.3041], ["Se", "4i", 0.3966, 0, 0.1022]], "relaxed_in": "r²SCAN+rVV10", "starting_structure": "a calculated one from the Alexandria database"}, "ground_state": {"method": "r²SCAN+rVV10", "program": "dft", "energy_above_hull_meV_per_atom": 30, "magnetic_order": "none"}, "notes_on_the_results": {"notes": ["The bands are r²SCAN's, corrected by a fit to HSE06's own levels at 41 k-points. Near the edges the fit misses a point that is left out of it by about 3 meV, on average.", "The bands have a gap of 2.48 eV, against a gap of 2.08 eV in r²SCAN with spin–orbit coupling.", "Within 0.3 eV of their bottom, the conduction bands have minima at the zone-boundary point k = (1, 0, 0) (one valley) and at the zone-boundary point k = (0.5, 0.5, 0) (2 valleys, 0.02 eV higher). Here k is in the reciprocal axes of the conventional cell. Valleys with a barrier of under 15 meV between them count as one. Where two bands cross, the interpolation can make the crossing look like a valley.", "The sums count the calculated bands' states within 1.2 eV of the band edges, with BoltzTraP2's limit on the Fermi function's argument (fd._FD_XMAX) set to 60. For the second set, our script finds the mean squared velocity at each energy in bins of 0.005 meV, on up to eight randomly shifted k-meshes.", "BoltzTraP2 interpolated the bands from 1,134 k-points that symmetry leaves distinct, and misses further points near the edges by about 1 meV. The crystal's lattice planes lie up to 9.0 Å apart, so each k-point near a band edge was put on a line of 12 across the zone, at right angles to those planes. As a check, the sums were repeated with lines of half as many, and with a Fourier series that is smoother from one line to the next, each time with other random shifts. That changes the given tables of Seebeck coefficients and conductivities by 4% or less, with a coefficient's size taken as at least 86 μV/K and at most 500.", "The highest power factor is sought among the dopings of 10¹⁷ to 10²¹ per cm³ that give the coefficient the carriers' own sign, and leave the Fermi level within 0.5 eV of the gap. At 600 K it is still rising at one of those limits. At 600 K its coefficient is under 100 μV/K in size, so the carriers' own conduction of heat would leave a poor thermoelectric."]}, "run_times": {"this_property": ["r²SCAN single point, 2 runs (10 atoms): 11 s (36 k-points) and 20 s (144 k-points) on 4 vCPUs (AMD EPYC).", "r²SCAN single point with band energies (10 atoms, 36 k-points, bands at 87 k-points): 11 s on 16 vCPUs (AMD EPYC).", "r²SCAN single point with band energies, 2 runs (10 atoms, 36 k-points): 15 s (bands at 30 k-points) and 18 s (bands at 41 k-points) on 4 vCPUs (AMD EPYC).", "r²SCAN+SOC single point with band energies, 8 runs (10 atoms, 36 k-points): from 8 s (bands at 5 k-points) to 83 s (bands at 97 k-points) on 16 vCPUs, summing to 5.0 min.", "Gaussian-process model of a hybrid's correction to the bands, 3 runs: 1 to 2 s each on 4 vCPUs (AMD EPYC), summing to 4 s.", "HSE06+SOC single point with band energies, 3 runs (10 atoms, 24 k-points, light settings): from 94 s to 1.9 min (both of those: bands at 9 k-points) on 16 vCPUs, summing to 5.1 min.", "r²SCAN+SOC single point with band energies, 7 runs (10 atoms, 36 k-points): from 46 s to 89 s (both of those: bands at 104 k-points) on 16 vCPUs (Intel Xeon), summing to 7.2 min.", "BoltzTraP2, band interpolation and Boltzmann transport, 3 runs (10 atoms, 7 bands): from 7 s to 12 s (both of those: 1,134 irreducible k-points) on 4 vCPUs (AMD EPYC), summing to 28 s.", "BoltzTraP2, band interpolation and search for valleys (10 atoms, 7 bands, 415 irreducible k-points): 4 s on 4 vCPUs (AMD EPYC).", "Together these used 4.8 vCPU-hours."]}}